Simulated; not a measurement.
{"formula": "Mn6Ga5", "space_group": "P6_3/mmc", "property": "relaxed structure and formation energy", "method": {"name": "r²SCAN", "program": "dft", "known_error": "On magnetic metals in our tests, it missed measured formation enthalpies by 0.08 eV per atom and volumes by 2% on average. Its competing phases and elements may have used any of our builds. Put on one zero, their energies agreed within 0.13 meV per atom in nine of ten, but about one magnetic run in fifty ended in another state."}, "notes": ["A learned potential took the relaxation's first steps, and DFT finished it. No distortion of lower symmetry was looked for, except any that an order of spins or orbitals brings, so the crystal may be unstable against one.", "The hull is built from a list of measured and predicted phases of these elements, in the same method. Most of those were relaxed by a learned potential and then loosely by DFT, which in a few left the potential's cell as it was.", "In our tests the cohesive energies of 22 transition metals missed by 0.4 eV per atom on average, and a compound carries its elements' errors in proportion.", "The states at the Fermi level are averaged over about 0.1 eV.", "A label such as Mn1 counts that element's sites, in the structure's order.", "The formation energy is relative to antiferromagnetic δ-Mn (lower in r²SCAN than its usual form) and α-Ga.", "r²SCAN can give a metal moments that are too large, or that the real one lacks, and can choose the wrong order.", "r²SCAN's large moments on Mn made several metals' volumes over 5% too large in our tests."], "caution": "Some of these results are doubtful; see the notes after them.", "structure": {"cell": {"a": 8.381, "c": 5.334}, "sites": [["Mn", "6g", 0.5, 0, 0], ["Mn", "6h", 0.1552, 0.3104, 0.25], ["Ga", "2a", 0, 0, 0], ["Ga", "2c", "1/3", "2/3", 0.25], ["Ga", "6h", 0.7988, 0.5976, 0.25]], "relaxed_in": "r²SCAN", "before_relaxation": {"source": "a guess, made by putting other elements into another crystal's structure, and relaxing or resizing it with learned potentials", "space_group": "P6_3/mmc", "cell": {"a": 8.423, "c": 5.274}, "sites": [["Mn", "6g", 0.5, 0, 0], ["Mn", "6h", 0.1554, 0.3108, 0.25], ["Ga", "2a", 0, 0, 0], ["Ga", "2c", "1/3", "2/3", 0.25], ["Ga", "6h", 0.7984, 0.5968, 0.25]]}}, "values": {"formation_energy_eV_per_atom": -0.192, "energy_above_hull_meV_per_atom": 32, "cohesive_energy_eV_per_atom": 3.24, "band_gap_eV": 0.0, "states_at_fermi_level_per_eV_per_atom": 0.48, "unenhanced_sommerfeld_coefficient_mJ_per_K2_per_mol_of_atoms": 1.13, "density_g_per_cm3": 6.94, "volume_Å3_per_atom": 14.75, "magnetic_order": "antiferromagnetic", "kind_of_order_is_decided_in_this_method": true, "net_moment_μB_per_formula_unit": 0.0, "dimensions_of_bonding": 3, "is_polar": false, "nearest_neighbours_Å": {"Mn–Ga": 2.58}, "neighbours": {"Mn1": "6 Ga (4 at 2.58 and 2 at 2.76 Å) and 6 Mn (2 at 2.67 and 4 at 2.84 Å)", "Mn2": "7 Ga at 2.59 to 2.75 Å and 4 Mn at 2.84 Å", "Ga1": "6 Mn at 2.62 Å and 2 Ga at 2.67 Å", "Ga2": "9 Mn (3 at 2.59 and 6 at 2.76 Å) and 6 Ga at 3.29 Å", "Ga3": "8 Mn (4 at 2.58, 2 at 2.65 and 2 at 2.75 Å) and 6 Ga (2 at 3.21, 2 at 3.29 and 2 at 3.32 Å)"}, "lowest_mixture_of_other_formulas": [{"formula": "MnGa", "space_group": "P4/mmm", "share_of_atoms": 0.818, "formation_energy_eV_per_atom": -0.236, "structure_is_from": "the Materials Project"}, {"formula": "Mn3Ga", "space_group": "I4/mmm", "share_of_atoms": 0.182, "formation_energy_eV_per_atom": -0.172, "structure_is_from": "the Materials Project"}], "energy_above_that_mixture_meV_per_atom": 32}, "notes_on_the_results": {"notes": ["Learned potentials relaxed some other structures of this formula and put them higher, and DFT didn't calculate them, so one may still be lower. The nearest is in space group C2/m, and is estimated to lie about 35 meV per atom higher.", "The relaxed crystal is itself among the listed phases, one built by analogy with a form of V₆Ga₅.", "In its magnetic order, a distortion strains the crystal by up to 0.5% and shifts atoms by up to 0.06 Å, which is averaged out in the structure that is given."]}, "run_times": {"relaxation_and_ground_state": ["The learned potential PET-OMat, first guess at the structure, which DFT may not use (22 atoms): 9 s on 4 vCPUs (AMD EPYC).", "r²SCAN single point (22 atoms, 45 k-points, spin-polarised): 20 s on 4 vCPUs (AMD EPYC).", "r²SCAN single point, 17 runs (spin-polarised): from 13 s (22 atoms, 200 k-points, light settings) to 1.9 min (44 atoms, 162 k-points) on 16 vCPUs, summing to 14 min.", "r²SCAN relaxation, 3 runs (spin-polarised): from 30 s (22 atoms, 200 k-points, 7 steps) to 2.2 min (44 atoms, 60 k-points, 5 steps) on 16 vCPUs (AMD EPYC), summing to 3.8 min.", "r²SCAN single point with band energies (44 atoms, 162 k-points, bands at 100 k-points, spin-polarised): 4.7 min on 16 vCPUs (AMD EPYC).", "Together these used 6.1 vCPU-hours."]}}